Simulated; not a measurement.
{"formula": "Mn2Ni9Ge", "space_group": "P4/mmm", "property": "optical response and colour of a metal", "method": {"name": "r²SCAN", "program": "dft", "known_error": "In our tests on 21 metals, its reflectance near 633 nm missed the measured one by 4 percentage points in the median, but by 19 to 28 in copper, TiN and AuAl₂, and in an earlier test by 38 in VN."}, "notes": ["The spectrum is that of independent particles, without local fields or spin–orbit coupling. The free electrons' damping isn't calculated, but taken as 0.1 eV. The transitions between bands are smeared by 0.1 eV, and their lifetimes, which would smooth peaks and dips, are left out.", "A reflectance is a flat surface's at normal incidence, and the colour is that of its mirror reflection in daylight. They and ε are means over polarisations. The film is free-standing and has that mean ε, and the sunlight is AM1.5G. The sphere is far smaller than the wavelength, and a value for a range is a mean over photon energy.", "These are the figures of the magnetic order that is given, and can change much with that order. The plasma energy and colour can be far off if the moments are false.", "The lowest plasmon is taken as the first energy at which ε₁ rises through zero with an ε₂ under 2, or under 5 if that zero is sharp. The strongest peak of energy loss can lie far higher. Over 8 eV ε₁ often grazes zero, so the plasmon can be many eV wide, and another zero could have counted. Its energy hasn't been tested against measurement.", "The remaining notes are on the crystal's structure and ground state.", "r²SCAN can give a metal moments that are too large, or that the real one lacks, and can choose the wrong order."], "structure": {"cell": {"a": 3.553, "c": 10.592}, "sites": [["Mn", "2g", 0, 0, 0.3336], ["Ni", "1c", 0.5, 0.5, 0], ["Ni", "2e", 0, 0.5, 0.5], ["Ni", "2h", 0.5, 0.5, 0.3313], ["Ni", "4i", 0, 0.5, 0.1649], ["Ge", "1a", 0, 0, 0]], "relaxed_in": "r²SCAN", "starting_structure": "a calculated one from the Alexandria database"}, "values": {"unscreened_plasma_energy_of_free_electrons_eV": 4.85, "least_unscreened_plasma_energy_over_polarisations_eV": 4.68, "polarisation_of_plasmon_and_onset": "none, as they are those of the mean ε", "lowest_plasmon_eV": 12.75, "interband_onset_eV": null, "reflectance_percent": {"450 nm": 58, "550 nm": 63, "633 nm": 62, "650 nm": 62}, "permittivity_at_633_nm": {"ε1": -4.3, "ε2": 29}, "interband_ε2": {"0.5 eV": 44, "0.75 eV": 37, "1 eV": 37, "1.25 eV": 35, "1.5 eV": 29, "2 eV": 28, "3 eV": 16, "5 eV": 6.2}, "plasmonic_quality_−ε1/ε2_at_633_nm": 0.15, "colour_CIELAB": {"L*": 83, "a*": -1, "b*": 3, "C*": 3}, "sunlight_absorbed_by_an_opaque_piece_percent": 37, "daylight_through_a_10_nm_film_percent": 17, "width_of_hyperbolic_range_eV": 0.0, "absorption_of_a_small_sphere_in_water_um2_per_um3": {"400 to 700 nm": 13, "700 to 1350 nm": 4.3}, "mean_interband_ε2_from_800_to_2500_nm": 36}, "ground_state": {"method": "r²SCAN", "program": "dft", "energy_above_hull_meV_per_atom": 6, "magnetic_order": "ferromagnetic"}, "notes_on_the_results": {"notes": ["The free electrons' plasma energy is 4.85 eV (4.9 across c and 4.7 along c). The mean ε₁ first rises through zero at 1.54 eV, but with an ε₂ of 30 that is too damped to count as a plasmon. The lowest zero that is sharp, or has little loss, is the plasmon at 12.75 eV.", "The mean ε₂ of the transitions between bands is already over 1 at 0.3 eV, the lowest energy that is looked at, so no onset is given. A clear window, in which it stays under 1 just above the plasmon, is looked for only where the plasmon lies under 5 eV.", "At 633 nm, depending on the polarisation, it reflects 60% across c and 67% along c, a contrast of 7 points.", "The absorption of a small sphere of it in water has no strong, clear peak between 0.5 and 5 eV, but rises to 75 μm² per μm³ by 5 eV. The sphere's plasmon needs ε₁ near −3.5 and a small ε₂.", "From 1.75 eV to 1.90 eV, ε₁ is negative for one polarisation and positive for another, and that is the widest of several such stretches. But to count as hyperbolic it has to be larger in size than ε₂ in both, and no such range is 0.05 eV wide. Within that stretch it comes nearest at 1.84 eV, where ε is 0.57 + 28i across c and −6.0 + 35i along c."]}, "run_times": {"this_property": ["r²SCAN single point with independent-particle optics (12 atoms, 726 k-points, 363-point k-mesh for the optics, 211 bands, k·p interpolation between the k-points, spin-polarised): 83 s on 16 vCPUs (AMD EPYC)."]}}